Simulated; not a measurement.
{"formula": "HfRh3", "space_group": "Pm-3m", "property": "relaxed structure and ground state", "method": {"name": "revPBE", "program": "dft", "in_general": "The crystal is relaxed with density functional theory in a plane-wave PAW code, using revPBE, a GGA functional, with spin. DFT starts from a learned potential's guess (PET-MAD or PET-OMat) where that lies near the starting structure, and from the starting structure too where the guess goes far. A few collinear magnetic orders are tried wherever a moment survives, and the relaxation keeps the starting symmetry unless such an order lowers it. All this is at 0 K, for perfectly ordered crystals, without zero-point energy, spin–orbit coupling, a Hubbard U or long-range dispersion forces."}, "values": {"volume_Å3_per_atom": 15.58, "density_g_per_cm3": 12.98, "formation_energy_eV_per_atom": -0.717, "band_gap_eV": 0.0, "magnetic_order": "none"}, "structure": {"cell": {"a": 3.965}, "sites": [["Hf", "1a", 0, 0, 0], ["Rh", "3c", 0, 0.5, 0.5]], "relaxed_in": "revPBE", "starting_structure": "a measured one from the Crystallography Open Database", "before_relaxation": {"space_group": "Pm-3m", "cell": {"a": 3.911}, "sites": [["Hf", "1a", 0, 0, 0], ["Rh", "3c", 0, 0.5, 0.5]]}}, "measured": ["Measured at an unlisted temperature: a = 3.911 Å (Transactions of the American Institute of Mining, Metallurgical and Petroleum Engineers 215, 976, 1959; COD 1537856). The relaxed volume is 4.2% larger."], "notes_on_the_results": {"notes": ["Relaxed HfRh₃: space group Pm-3m, 4 atoms in the primitive cell, 15.58 Å³ per atom, 12.98 g/cm³", "Neighbours: Hf has 12 Rh at 2.80 Å [cuboctahedron]. Rh has 4 Hf at 2.80 Å and 8 Rh at 2.80 Å [cuboctahedron]. The shortest Hf–Hf distance is 3.96 Å.", "Formation energy: −0.717 eV per atom, from hcp Hf (space group P6_3/mmc) and fcc Rh (space group Fm-3m).", "Magnetism: no moments. No lower state came from starting with parallel or opposed spins.", "Band gap (revPBE): none, so it is a metal. The density of states at the Fermi level, averaged over about 0.1 eV, is 0.94 per eV per atom."]}, "run_times": {"this_calculation": ["revPBE single point, 11 runs: from 1 s (4 atoms, 500 k-points, light settings) to 20 s (8 atoms, 432 k-points, spin-polarised, light settings) on 4 vCPUs, summing to 82 s.", "revPBE relaxation, 2 runs (4 atoms): 6 s (686 k-points, 5 steps) and 13 s (3,456 k-points, 4 steps) on 4 vCPUs (AMD EPYC).", "revPBE single point with band energies (4 atoms, 686 k-points, bands at 140 k-points): 7 s on 4 vCPUs (Intel Xeon).", "Together these used 7.2 vCPU-minutes."]}}